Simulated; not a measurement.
{"formula": "CaRhF6", "space_group": "R-3", "property": "surface energy and band edges", "of": {"face": "(0 0 0 1)", "terminations": ["Ca, with 3 F at 1.31 Å beneath it as cut", "3 F, with Rh at 1.12 Å beneath it as cut"]}, "method": {"name": "r²SCAN on a slab, with HSE06 for the band edges that are marked so", "program": "dft", "known_error": "Magnets with a gap are untested, and on ten faces of other crystals ionisation energies were on average 0.8 eV too low in r²SCAN and 0.4 eV off in HSE06, and up to 1.7 and 1.1 too low."}, "notes": ["Those differ slightly, which adds to the error of any difference between the runs, and can by itself fail a check.", "The slab was started in the crystal's magnetic order, and no other was tried at the face.", "The moments are sizes, for each element's outermost atoms, however deep those lie. Each is within a sphere whose radius is about 0.4 of its atom's shortest bond, so a change in that bond at the face changes the value by that alone.", "The cut breaks 12.6 Ca–F (2.26 Å) bonds per nm², for the two new faces together.", "The slab's two sides differ, so its energy and stress are their means, and any pair of numbers is in the order of the terminations.", "The slab's atoms weren't shaken in DFT, so any distortion that orders the orbitals at the face may have been missed. In our tests with a U on six faces whose ions have a choice of orbitals, shaking lowered two surface energies, by 12 and 23%.", "The slab is bare and stoichiometric. A learned potential (PET-OMat) chose its cut and starting positions, from which r²SCAN relaxed it, with its middle held. A reconstruction may have been missed.", "The remaining notes are on the crystal's structure and ground state.", "r²SCAN can choose the wrong magnetic order, or give one to a crystal that really has none."], "caution": "Some of these results are doubtful; see the notes after them.", "structure": {"cell": {"a": 5.248, "c": 14.638}, "sites": [["Ca", "3a", 0, 0, 0], ["Rh", "3b", 0, 0, 0.5], ["F", "18f", -0.0038, 0.2933, 0.4232]], "relaxed_in": "r²SCAN", "starting_structure": "a calculated one from the Materials Project", "slab": {"atoms": 40, "thickness_A": 24.4, "surface_cell": {"a": 5.25, "b": 5.25, "gamma": 120.0}}}, "values": {"mean_surface_energy_J_per_m2": 0.61, "ionisation_energy_eV": [7.35, 9.13], "electron_affinity_eV": [6.98, 8.76], "ionisation_energy_hse06_eV": [9.45, 10.24], "electron_affinity_hse06_eV": [7.22, 8.01], "mean_tensile_surface_stress_averaged_over_directions_N_per_m": -1.0, "outer_atoms_move_out_from_slab_middle_A": [{"Ca": -1.96}, {"F": -0.11}], "moment_within_spheres_of_topmost_atoms_μB": [{"Rh": 0.02}, {"Rh": 0.96}], "their_moment_within_spheres_in_the_crystal_μB": [{"Rh": 0.58}, {"Rh": 0.58}]}, "ground_state": {"method": "r²SCAN", "program": "dft", "energy_above_hull_meV_per_atom": 0, "magnetic_order": "ferromagnetic", "kind_of_order_is_decided_in_this_method": false}, "notes_on_the_results": {"notes": ["Relaxing moves Ca atoms by up to 2.0 Å, so the values are of a face that has rearranged, and may no longer end as it was cut.", "HSE06 changes the step in potential across the face by 0.8 eV, far more than usual, so its band edges are less sure.", "Another cut of this face, which the learned potential puts about as low or lower, wasn't calculated to the end or failed a check.", "The remaining notes are on the crystal's structure and ground state.", "Learned potentials relaxed some other structures of this formula and put them higher, and DFT didn't calculate them, so one may still be lower.", "The magnetic order is undecided, since the lowest states are too close to rank with confidence.", "The gap depends on the order: in r²SCAN and on the same k-points, another state, with opposed spins and no net moment, has a gap that is 0.12 eV wider.", "Without a U, the gap in r²SCAN of a compound with moments on an open d shell can be several times too narrow.", "The ground state leaves out spin–orbit coupling, which is strong on Rh, and can change or remove the moments, and with them the order and any gap."]}, "run_times": {"this_property": ["The learned potential PET-OMat, first guess at the structure, which DFT may not use (8 atoms): 9 s on 4 vCPUs (AMD EPYC).", "The learned potential PET-OMat, screening and relaxations of candidate slabs, 3 runs (at most 96 atoms): from 93 s (1 face) to 13 min (14 faces) on 16 vCPUs, summing to 17 min.", "r²SCAN relaxation in a fixed cell, 9 runs (spin-polarised, cell with vacuum): from 37 s (24 atoms, 20 k-points, 7 steps) to 6.4 min (48 atoms, 15 k-points, 15 steps) on 16 vCPUs (AMD EPYC), summing to 20 min.", "r²SCAN single point, 14 runs (spin-polarised): from 21 s (24 atoms, 36 k-points, cell with vacuum) to 15 min (40 atoms, 110 k-points, cell with vacuum) on 16 vCPUs (AMD EPYC), summing to 39 min.", "r²SCAN single point, 3 runs (spin-polarised): from 24 s (8 atoms, 252 k-points) to 41 s (24 atoms, 16 k-points, cell with vacuum) on 4 vCPUs (AMD EPYC), summing to 91 s.", "r²SCAN single point (40 atoms, 36 k-points, spin-polarised, cell with vacuum): 10 min on 16 vCPUs (AMD EPYC).", "r²SCAN relaxation in a fixed cell (24 atoms, 25 k-points, spin-polarised, cell with vacuum, 6 steps): 4.1 min on 16 vCPUs (AMD EPYC).", "r²SCAN single point with band energies (40 atoms, 121 k-points, bands at 14 k-points, spin-polarised, cell with vacuum): 3.6 min on 16 vCPUs (AMD EPYC).", "r²SCAN single point with band energies, 2 runs (8 atoms, bands at 1 k-point, spin-polarised): 10 s (4×4×4 k-mesh) and 14 s (196 k-points) on 4 vCPUs (AMD EPYC).", "HSE06 single point (8 atoms, 4×4×4 k-mesh, spin-polarised): 13 s on 16 vCPUs (AMD EPYC).", "HSE06 single point (24 atoms, 16 k-points, spin-polarised, cell with vacuum): 21 min on 16 vCPUs (AMD EPYC).", "Together these used 31 vCPU-hours.", "These runs were for 5 cuts of its faces together."]}}